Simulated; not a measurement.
{"formula": "V3GeN", "space_group": "Cmcm", "property": "surface energy and work function", "of": {"face": "(1 3 0)", "termination": "Ge, with 3 V at 0.25 Å beneath it as cut"}, "method": {"name": "r²SCAN on a slab", "program": "dft", "known_error": "In our r²SCAN tests, work functions were 0.2 eV too low on average and up to 0.7 (37 faces of 16 crystals), and five elements' mean surface energies within 21% of measurement; compounds' are untested."}, "notes": ["The surface stress is rough: in our test on one face of a metal, it went from 0.8 to 1.9 N/m with the mesh and the thickness.", "The cut breaks 34.5 V–V (2.64 to 3.03 Å), 15.3 V–Ge (2.55 to 2.95 Å) and 7.7 V–N (2.01 Å) bonds per nm², for the two new faces together.", "The slab is bare and stoichiometric. A learned potential (PET-OMat) chose its cut and starting positions, from which r²SCAN relaxed it. A reconstruction may have been missed, and no other thickness was tried."], "values": {"surface_energy_J_per_m2": 1.4, "work_function_eV": 4.21, "tensile_surface_stress_averaged_over_directions_N_per_m": 3.0, "outer_atoms_move_out_from_slab_middle_A": {"Ge": 0.16}}, "structure": {"cell": {"a": 3.031, "b": 10.037, "c": 7.709}, "sites": [["V", "4c", 0, 0.0359, 0.25], ["V", "8f", 0, 0.3734, 0.0459], ["Ge", "4c", 0, 0.7421, 0.25], ["N", "4a", 0, 0, 0]], "relaxed_in": "r²SCAN", "starting_structure": "a calculated one from the Materials Project", "slab": {"atoms": 50, "thickness_A": 11.2, "surface_cell": {"a": 6.77, "b": 7.71, "gamma": 90.0}}}, "ground_state": {"method": "r²SCAN", "program": "dft", "energy_above_hull_meV_per_atom": 15, "magnetic_order": "none"}, "run_times": {"this_property": ["The learned potential PET-OMat, first guess at the structure, which DFT may not use (10 atoms): 6 s on 4 vCPUs (Intel Xeon).", "The learned potential PET-OMat, screening and relaxations of candidate slabs, 3 runs (at most 112 atoms): from 41 s (1 face) to 3.7 min (14 faces) on 16 vCPUs (Intel Xeon), summing to 5.2 min.", "r²SCAN relaxation in a fixed cell, 3 runs (cell with vacuum): from 30 s (30 atoms, 60 k-points, 5 steps) to 56 s (50 atoms, 30 k-points, 6 steps) on 16 vCPUs (AMD EPYC), summing to 2.4 min.", "r²SCAN single point, 6 runs: from 21 s (10 atoms, 1,782 k-points) to 70 s (20 atoms, 198 k-points, cell with vacuum) on 16 vCPUs (AMD EPYC), summing to 4.2 min.", "Together these used 3.1 vCPU-hours.", "These runs were for 3 cuts of its faces together."]}}